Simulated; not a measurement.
{"formula": "Al2CrS4", "space_group": "I-4", "property": "refractive index and optical absorption", "method": {"name": "r²SCAN by independent particles, moved to HSE06's gap, without excitons, local fields, phonons or spin–orbit coupling", "program": "dft", "known_error": "We have no test on magnets, and in our tests on 54 other crystals with direct gaps over 1.2 eV, it missed the refractive index measured below the gap by 3% on average."}, "notes": ["HSE06 can open a false gap in a magnetic chalcogenide, pnictide or intermetallic compound of V, Cr, Fe, Co or Ni that is really a metal, or make a real gap far too wide: in one of our tests three times the measured one.", "The onsets share the error of HSE06's gap. In our tests on 44 magnetic insulators of 3d metals, HSE06 missed the measured gap, mostly an edge of absorption, by 0.7 eV on average, and was usually too wide.", "The remaining notes are on the crystal's structure and ground state.", "r²SCAN can choose the wrong magnetic order, or give one to a crystal that really has none."], "caution": "Some of these results are doubtful; see the notes after them.", "values": {"refractive_index_at_long_wavelengths": 2.15, "electronic_permittivity": 4.61, "refractive_index_at_589_nm": 2.25, "refractive_index_at_589_nm_by_polarisation": {"across c": 2.27, "along c": 2.22}, "birefringence_at_long_wavelengths": 0.058, "birefringence_at_589_nm": 0.052, "abbe_number": null, "onset_of_direct_absorption_at_1_per_μm_eV": 2.55, "onset_above_band_gap_eV": 0.03, "onset_of_direct_absorption_at_10_per_μm_eV": 2.97, "direct_absorption_at_589_nm_per_μm": 0, "efficiency_of_an_ideal_solar_cell_0.5_μm_thick_by_direct_absorption_percent": 10.4}, "structure": {"cell": {"a": 5.701, "c": 9.43}, "sites": [["Al", "2a", 0, 0, 0], ["Al", "2c", 0, 0.5, 0.25], ["Cr", "2b", 0, 0, 0.5], ["S", "8g", 0.2265, 0.2494, 0.1253]], "relaxed_in": "r²SCAN", "starting_structure": "a calculated one from the Alexandria database"}, "ground_state": {"method": "r²SCAN", "program": "dft", "energy_above_hull_meV_per_atom": 64, "magnetic_order": "antiferromagnetic"}, "notes_on_the_results": {"notes": ["Every transition is moved up by 1.58 eV, which makes the least direct gap 2.54 eV, as in HSE06. The band gap in HSE06 is 2.51 eV, and without phonons nothing is absorbed between the two.", "The transition across r²SCAN's least direct gap is forbidden or nearly so: its Kane energy 2|p|²/m is under 0.01 eV. No transition at that point up to 3.0 eV higher has a mean Kane energy of 1 eV.", "The polarisations' onsets lie close together: their spread, from where one reaches 1 per μm to where all do, is 0.04 eV.", "Up to 10 eV, the mean ε₂, smoothed, has 5 peaks, of which the lowest in energy and the most prominent are 1.0 at 2.9 eV, 2.3 at 4.9 eV, 4.3 at 6.3 eV and 8.4 at 9.1 eV.", "The mean index rises by 0.2279 from 656 to 486 nm, for an Abbe number of 5.5, which doesn't count, since the crystal absorbs at or near those wavelengths.", "Sunlight (AM1.5G) offers 6.0 mA/cm² above the band gap of 2.51 eV, of which a film 500 nm thick on a mirror, with no reflection at its front, absorbs 5.1. With only the radiative loss of a perfect absorber with that gap, a film's efficiency would be 10.4%. That is as uncertain as the absorption near the edge.", "The shift exceeds the gap that it corrects, so the strength of the absorption near the edge is uncertain. Where that absorption is strong, the index is uncertain too, even at long wavelengths. In a magnet one shift for all transitions is crude, and those within an ion's own shell, which colour many such crystals, are missing.", "The order of its spins splits polarisations that the given structure makes alike, so the spread of the onsets is unsure, and the birefringence may owe something to that order.", "The remaining notes are on the crystal's structure and ground state.", "Another structure of this formula, one from the Materials Project in space group Imma, lies 31 meV per atom below the crystal.", "Without a U, the gap in r²SCAN of a compound with moments on an open d shell can be several times too narrow."]}, "run_times": {"this_property": ["HSE06 single point with band energies (14 atoms, 24 k-points, bands at 6 k-points, spin-polarised): 88 s on 16 vCPUs (AMD EPYC).", "r²SCAN single point with independent-particle optics, 2 runs (14 atoms, 128 k-points, spin-polarised): 62 s (1 k-point for the optics, 31 empty bands) and 10 min (68 empty bands) on 16 vCPUs (AMD EPYC).", "Together these used 3.3 vCPU-hours."]}}